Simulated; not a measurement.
{"formula": "NaEu2O3", "space_group": "Immm", "property": "band gap", "method": {"name": "HSE06, without phonons or spin–orbit coupling", "program": "dft", "known_error": "In our tests HSE06 and r²SCAN disagreed on which magnets are half-metals, as on Co₂MnSi and Co₂FeSi, and we have no test of one spin's gap against measurement."}, "notes": ["HSE06 exaggerates a metal's splitting of the spins, and can make a half-metal of one that really has no such gap, or no moments.", "The calculation keeps the crystal's symmetry, so it could miss a gap that needs orbitals or charges to order, or atoms to pair.", "The remaining notes are on the crystal's structure and ground state.", "r²SCAN can make the volume of a compound of divalent Eu 5% too small. It also binds trivalent Eu too weakly, by about 0.6 eV for each Eu atom beyond its usual error, in our test against measurement.", "r²SCAN can choose the wrong magnetic order in a metal."], "caution": "The crystal's structure or ground state is in some doubt; see the notes after the results.", "values": {"band_gap_eV": 0.0, "gap_of_one_spin_eV": 5.54}, "structure": {"cell": {"a": 3.546, "b": 4.821, "c": 10.633}, "sites": [["Na", "2a", 0, 0, 0], ["Eu", "4i", 0, 0, 0.3388], ["O", "2d", 0.5, 0, 0.5], ["O", "4j", 0.5, 0, 0.1854]], "relaxed_in": "r²SCAN", "starting_structure": "a calculated one, made by putting other elements into a structure from the Materials Project or the Crystallography Open Database and relaxing it with the learned potential PET-OMat"}, "ground_state": {"method": "r²SCAN", "program": "dft", "energy_above_hull_meV_per_atom": 0, "band_gap_eV": 0.0, "magnetic_order": "ferromagnetic", "kind_of_order_is_decided_in_this_method": false}, "notes_on_the_results": {"notes": ["The bands touch, cross or nearly do, so any gap is under 0.05 eV.", "The band edges aren't followed once the gap has closed, so how far the bands overlap or have crossed is unknown.", "It is a half-metal in HSE06: the minority spin has a gap of 5.54 eV, with the Fermi level about 3.7 eV above the gap's lower edge.", "In r²SCAN it is a half-metal too.", "The remaining notes are on the crystal's structure and ground state.", "Its Eu has a moment of about 6 μB, which marks it as trivalent, or nearly so. The real trivalent ion has no moment in its ground state, since its orbital moment, which is left out here, cancels its spin. r²SCAN also puts its one empty majority-spin 4f level at or just above the Fermi level, which closes any real gap or makes it far too narrow.", "A distortion to a lower symmetry strains the crystal by up to 0.3%, which is averaged out in the structure that is given.", "r²SCAN puts europium's filled 4f states too high, which often closes a gap, and then makes its magnetic order unreliable. In that functional the crystal's electrons nearly fill whole bands, so the real one may well be a semiconductor."]}, "run_times": {"this_property": ["HSE06 single point with band energies, 2 runs (6 atoms, 243 k-points, bands at 12 k-points, spin-polarised): 9.9 to 26 min each on 16 vCPUs.", "PBEsol+U single point, 2 runs (6 atoms, 36 k-points, spin-polarised): 10 to 18 s each on 4 vCPUs (Intel Xeon).", "PBEsol+U search for the lowest filling of the orbitals (6 atoms, 36 k-points, spin-polarised, light settings): 96 s on 4 vCPUs (Intel Xeon).", "Together these used 9.6 vCPU-hours."]}}